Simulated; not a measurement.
{"formula": "La2Co2SnSi", "space_group": "P4mm", "property": "relaxed structure and formation energy", "method": {"name": "r²SCAN", "program": "dft", "known_error": "On magnetic metals in our tests, it missed measured formation enthalpies by 0.08 eV per atom and volumes by 2% on average. Its competing phases and elements may have used any of our builds. Put on one zero, their energies agreed within 0.13 meV per atom in nine of ten, but about one magnetic run in fifty ended in another state."}, "notes": ["A learned potential took the relaxation's first steps, and DFT finished it. No distortion of lower symmetry was looked for, except any that an order of spins or orbitals brings, so the crystal may be unstable against one.", "The values with spin–orbit coupling rest on a further run, with no atom moved and the spins started along c. All the others leave it out.", "The hull is built from a list of measured and predicted phases of these elements, in the same method. Most of those were relaxed by a learned potential and then loosely by DFT, which in a few left the potential's cell as it was.", "In our tests the cohesive energies of 22 transition metals missed by 0.4 eV per atom on average, and a compound carries its elements' errors in proportion.", "The states at the Fermi level are averaged over about 0.1 eV.", "A label such as La1 counts that element's sites, in the structure's order.", "Our list of phases has no other structure of this formula, so none was compared.", "r²SCAN puts the magnetic metals Cr, Fe and Co too low in energy beside many of their compounds, so one that has been made can seem unstable, most of all where that element is among its competing phases. In our tests, the formation energies of CoSb, Co₂P, Zr₂Co, HfCo₂, FeGe, FeSi and Cr₃Si lay about 0.1 to 0.2 eV per atom above measured ones, but those of Pt's alloys with Cr or Fe (CrPt₃, FePt, FePt₃ and Fe₃Pt) lay about as far below. r²SCAN puts grey tin, the reference for Sn, about 0.1 eV per atom too far below white tin, the metal (against the real difference in Mehl et al., arXiv:2010.07168). So a metal's formation energy can be about 0.1 eV too high for each Sn atom, as our fit to measured intermetallics also finds, with a wide scatter. That changes its energy above the hull only where elemental Sn is a competing phase.", "r²SCAN can give a metal moments that are too large, or that the real one lacks, and can choose the wrong order."], "caution": "Some of these results are doubtful; see the notes after them.", "values": {"formation_energy_eV_per_atom": -0.517, "energy_above_hull_meV_per_atom": 133, "cohesive_energy_eV_per_atom": 4.72, "band_gap_eV": 0.0, "states_at_fermi_level_per_eV_per_atom": 0.55, "unenhanced_sommerfeld_coefficient_mJ_per_K2_per_mol_of_atoms": 1.3, "density_g_per_cm3": 6.68, "volume_Å3_per_atom": 22.46, "magnetic_order": "ferromagnetic", "kind_of_order_is_decided_in_this_method": false, "net_moment_μB_per_formula_unit": 2.88, "formation_energy_with_spin_orbit_eV_per_atom": -0.519, "band_gap_with_spin_orbit_eV": 0.0, "states_at_fermi_level_with_spin_orbit_per_eV_per_atom": 0.55, "dimensions_of_bonding": 3, "is_polar": true, "nearest_neighbours_Å": {"Co–Si": 2.43, "Co–Sn": 2.65, "La–Co": 2.93}, "neighbours": {"La1": "4 Co at 2.93 Å, 4 Si at 3.26 Å and 2 Sn at 3.38 and 3.49 Å", "La2": "4 Co at 3.15 Å, 4 Sn at 3.23 Å and 2 Si at 3.25 and 3.62 Å", "Co": "2 Si at 2.43 Å, 2 Sn at 2.65 Å, 4 La (2 at 2.93 and 2 at 3.15 Å) and 4 Co at 3.13 Å", "Sn": "4 Co at 2.65 Å and 6 La (4 at 3.23, 1 at 3.38 and 1 at 3.49 Å)", "Si": "4 Co at 2.43 Å and 6 La (1 at 3.25, 4 at 3.26 and 1 at 3.62 Å)"}, "shortest_distances_of_other_pairs_Å": {"Sn–Si": 3.98}, "lowest_mixture_of_other_formulas": [{"formula": "La4Sn3", "space_group": "I-43d", "share_of_atoms": 0.389, "formation_energy_eV_per_atom": -0.931, "structure_is_by_analogy": true}, {"formula": "LaCo2Si2", "space_group": "I4/mmm", "share_of_atoms": 0.278, "formation_energy_eV_per_atom": -0.653, "structure_is_from": "the Materials Project"}, {"formula": "LaCoSi", "space_group": "P4/nmm", "share_of_atoms": 0.167, "formation_energy_eV_per_atom": -0.642, "structure_is_from": "the Materials Project"}, {"formula": "Co", "share_of_atoms": 0.167}], "energy_above_that_mixture_meV_per_atom": 133}, "structure": {"cell": {"a": 4.429, "c": 6.869}, "sites": [["La", "1a", 0, 0, 0], ["La", "1b", 0.5, 0.5, 0.3932], ["Co", "2c", 0.5, 0, 0.7202], ["Sn", "1a", 0, 0, 0.5084], ["Si", "1b", 0.5, 0.5, 0.8668]], "relaxed_in": "r²SCAN", "before_relaxation": {"source": "a calculated one from the Open Quantum Materials Database", "space_group": "P4mm", "cell": {"a": 4.269, "c": 7.109}, "sites": [["La", "1a", 0, 0, 0], ["La", "1b", 0.5, 0.5, 0.3715], ["Co", "2c", 0.5, 0, 0.7147], ["Sn", "1a", 0, 0, 0.5081], ["Si", "1b", 0.5, 0.5, 0.8612]]}}, "notes_on_the_results": {"notes": ["The formation energy is relative to double hcp La, ferromagnetic fcc Co (lower in r²SCAN than its usual form), grey Sn and diamond Si.", "The magnetic order is undecided, since the lowest states are too close to rank with confidence."]}, "run_times": {"relaxation_and_ground_state": ["The learned potential PET-OMat, first guess at the structure, which DFT may not use (6 atoms): 11 s on 4 vCPUs (AMD EPYC).", "r²SCAN single point, 10 runs: from 8 s (6 atoms, 64 k-points, spin-polarised) to 46 s (12 atoms, 196 k-points, spin-polarised, light settings) on 4 vCPUs, summing to 5.0 min.", "r²SCAN single point, 8 runs (spin-polarised): from 12 s (12 atoms, 200 k-points, light settings) to 71 s (24 atoms, 200 k-points) on 16 vCPUs, summing to 3.7 min.", "r²SCAN relaxation, 5 runs (spin-polarised): from 16 s (6 atoms, 294 k-points, 6 steps) to 59 s (24 atoms, 72 k-points, 6 steps) on 16 vCPUs (AMD EPYC), summing to 2.4 min.", "r²SCAN single point with band energies (6 atoms, 800 k-points, bands at 160 k-points, spin-polarised): 22 s on 16 vCPUs (AMD EPYC).", "r²SCAN single point with density of states (6 atoms, 245 k-points, 1,960-point k-mesh for the density of states, spin-polarised): 13 s on 16 vCPUs (AMD EPYC).", "r²SCAN+SOC single point with density of states (6 atoms, 245 k-points, 1,960-point k-mesh for the density of states): 27 s on 16 vCPUs (AMD EPYC).", "Together these used 2.2 vCPU-hours."]}}